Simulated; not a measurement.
{"formula": "BaPtSb", "space_group": "P-6m2", "property": "surface energy and work function", "of": {"face": "(1 0 -1 1)", "terminations": ["Pt, with Ba at 0.51 Å beneath it as cut", "Sb, with Ba at 0.51 Å beneath it as cut"]}, "method": {"name": "r²SCAN+rVV10 on a slab", "program": "dft", "known_error": "In our r²SCAN tests, work functions were 0.2 eV too low on average and up to 0.7 (37 faces of 16 crystals), and five elements' mean surface energies within 21% of measurement; compounds' are untested."}, "notes": ["The surface stress is rough: in our test on one face of a metal, it went from 0.8 to 1.9 N/m with the mesh and the thickness.", "The cut breaks 10.5 Ba–Pt (3.59 Å), 10.5 Ba–Sb (3.59 Å) and 3.5 Pt–Sb (2.63 Å) bonds per nm², for the two new faces together.", "The slab's two sides differ, so its energy and stress are their means, and any pair of numbers is in the order of the terminations.", "The slab is bare and stoichiometric. A learned potential (PET-OMat) chose its cut and starting positions, from which r²SCAN+rVV10 relaxed it, with its middle held. A reconstruction may have been missed, and no other thickness was tried.", "The values leave out spin–orbit coupling."], "caution": "The crystal's structure or ground state is in some doubt; see the notes after the results.", "structure": {"cell": {"a": 4.554, "c": 4.896}, "sites": [["Ba", "1a", 0, 0, 0], ["Pt", "1d", "1/3", "2/3", 0.5], ["Sb", "1f", "2/3", "1/3", 0.5]], "relaxed_in": "r²SCAN+rVV10", "starting_structure": "a calculated one from the Materials Project", "slab": {"atoms": 15, "thickness_A": 15.4, "surface_cell": {"a": 4.55, "b": 6.69, "gamma": 70.1}}}, "values": {"mean_surface_energy_J_per_m2": 0.8, "work_function_eV": [3.47, 3.76], "mean_tensile_surface_stress_averaged_over_directions_N_per_m": 0.3, "outer_atoms_move_out_from_slab_middle_A": [{"Pt": -0.5}, {"Sb": -0.06}]}, "ground_state": {"method": "r²SCAN+rVV10", "program": "dft", "energy_above_hull_meV_per_atom": 0, "magnetic_order": "none"}, "notes_on_the_results": {"notes": ["The remaining notes are on the crystal's structure and ground state.", "Only estimates put some other structures of this formula higher, so one may still be lower. They rest partly on a stored DFT result in the DFT code's r²SCAN, shifted by a fit to the scale of the DFT code's r²SCAN+rVV10, and partly on a structure that a learned potential relaxed, and DFT didn't."]}, "run_times": {"this_property": ["The learned potential PET-OMat, first guess at the structure, which DFT may not use (3 atoms): 15 s on 4 vCPUs (AMD EPYC).", "The learned potential PET-OMat, screening and relaxations of candidate slabs, 3 runs (at most 112 atoms): from 26 s (1 face) to 2.2 min (12 faces) on 16 vCPUs (AMD EPYC), summing to 3.1 min.", "r²SCAN+rVV10 relaxation in a fixed cell, 5 runs (cell with vacuum): from 28 s (12 atoms, 64 k-points, 5 steps) to 64 s (24 atoms, 36 k-points, 6 steps) on 16 vCPUs (AMD EPYC), summing to 4.0 min.", "r²SCAN+rVV10 single point, 7 runs: from 22 s (12 atoms, 144 k-points, cell with vacuum) to 65 s (24 atoms, 72 k-points, cell with vacuum) on 16 vCPUs (AMD EPYC), summing to 4.5 min.", "r²SCAN+rVV10 single point, 3 runs: from 56 s (3 atoms, 2,448 k-points) to 1.9 min (3 atoms, 3,168 k-points) on 4 vCPUs (AMD EPYC), summing to 4.2 min.", "Together these used 3.4 vCPU-hours.", "These runs were for 5 cuts of its faces together."]}}